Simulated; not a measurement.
{"formula": "TlV(SO4)2", "space_group": "R-3", "property": "magnetocrystalline anisotropy and orbital moments", "method": {"name": "r²SCAN with spin–orbit coupling, in the projected form, by second variation", "program": "dft", "known_error": "Our tests hardly cover such a crystal, and so don't give its error. r²SCAN has no unique form for spins that can tilt. On 60 random magnets with small cells, in the DFT code but with older PAW data and coarser k-meshes, the spin–orbit part in its multicollinear form, which we trust less, differed from the projected form's by a median of 21%, and had the other sign for 6. In the projected form, second variation came within 10% of self-consistent runs for 56 of the 58 of those that had both."}, "notes": ["These values belong to the calculated collinear order, which may well not be the real one, and another order would have others.", "With so heavy an element, second variation can be a third off a self-consistent result.", "The anisotropy is for 0 K, and includes the dipolar energy. We haven't tested the orbital moments against measurements.", "The remaining notes are on the crystal's structure and ground state.", "In our tests on oxides, the gap in r²SCAN with a U missed measured ones by 0.5 eV on average, and was about as often too wide as too narrow.", "r²SCAN+U can choose the wrong magnetic order, or give one to a crystal that really has none."], "caution": "Some of these results are doubtful; see the notes after them.", "structure": {"cell": {"a": 4.839, "c": 24.773}, "sites": [["Tl", "3a", 0, 0, 0], ["V", "3b", 0, 0, 0.5], ["S", "6c", 0, 0, 0.2345], ["O", "6c", 0, 0, 0.2933], ["O", "18f", 0.0289, 0.3949, 0.881]], "relaxed_in": "r²SCAN+U (U = 1 eV on V)", "starting_structure": "a calculated one from the Alexandria database"}, "values": {"anisotropy_constant_MJ_per_m3": -0.11, "anisotropy_energy_meV_per_magnetic_atom": -0.11, "easy_plane_at_right_angles_to": "c", "direction_is_clear_of_the_known_error": null, "spin_magnetisation_T": 0.14, "orbital_moments_μB": {"spins along c": {"V": -0.027}, "spins along a": {"V": -0.034}}}, "ground_state": {"method": "r²SCAN+U", "program": "dft", "energy_above_hull_meV_per_atom": 0, "magnetic_order": "ferromagnetic", "kind_of_order_is_decided_in_this_method": false}, "notes_on_the_results": {"notes": ["These values may be far off, even in sign, since it is an insulator whose V has 2 of one spin's d orbitals, and none of the other's, over 80% full.", "Spin–orbit coupling is added to the collinear state by second variation. In r²SCAN the spin moments within atomic spheres are V 1.57 μB. This calculation leaves out the U, so its moments and gap differ from the ground state's. Without spin–orbit coupling, and on a rough k-mesh, the gap is about 1.1 eV.", "The spins come out lying in the plane at right angles to c. Along c they cost 0.111 meV per magnetic atom more, so K = −0.106 MJ/m³. In our tests on insulators semilocal functionals have missed by as much as this K, so which direction is easiest is in some doubt.", "In meV per magnetic atom, the energy along a less that along c is made of −0.103 from spin–orbit coupling in second variation and −0.008 from the dipolar fields between the atoms (without a sample's shape). Half the change in each element's spin–orbit energy is Tl +0.000, V −0.100, S +0.002, O −0.004. That splits what two elements cause together equally between them, and would add up to the first part if second order were exact.", "Orbital moments are means over a site's atoms, projected on orthogonalised (Löwdin) atomic orbitals, in second variation, and positive where parallel to the atom's spin.", "The anisotropy field 2|K|/M would be 1.92 T, but no field, magnetic hardness or energy product is given as a value where μ₀M is under 0.2 T.", "The dipolar part is summed over the spin density of the run without spin–orbit coupling. It leaves out each atom's field on itself, taking an atom to be all the points that lie nearest to it. With touching spheres as the atoms, it would be −0.012 meV per magnetic atom, in place of −0.008.", "In its projected form, r²SCAN sees the spin density only along the direction that is being tested, so a tilt of the spins away from that direction has no exchange field.", "The finest k-mesh has 512 points, with a smearing of 0.05 eV. The directions are compared by their free energies at that smearing. The PAW data and the cutoff, of 594 eV, are the defaults of the DFT code.", "The remaining notes are on the crystal's structure and ground state.", "The magnetic order is undecided, since the lowest states are too close to rank with confidence."]}, "run_times": {"this_property": ["r²SCAN single point (12 atoms, 64 k-points, spin-polarised): 11 s on 4 vCPUs (Intel Xeon).", "NumPy and SciPy, dipolar sum over the spin density: 8 s on 4 vCPUs (Intel Xeon).", "r²SCAN single point with force-theorem magnetic anisotropy, continued from the converged state, 2 runs (12 atoms, 64 k-points, spin-polarised): 28 s and 82 s (512-point k-mesh for the non-self-consistent bands) on 4 vCPUs (Intel Xeon).", "Together these used 8.6 vCPU-minutes."]}}